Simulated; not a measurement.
{"formula": "Na3Sc2AlSe6", "space_group": "C2/m", "property": "band gap", "method": {"name": "HSE06, without phonons or spin–orbit coupling, but for the values that name the coupling", "program": "dft", "known_error": "In our tests on 150 semiconductors to which it gave 1 to 4 eV, HSE06 missed the measured gap by 0.3 eV on average, and was up to about 1 eV too narrow in ionic ones."}, "notes": ["HSE06's band edges were sought on its k-mesh, at points where the ground state's bands lie at or near their edges, and where its own levels pointed to a narrower gap. So a place that symmetry doesn't fix is usually taken from those bands, and is only rough.", "The change that spin–orbit coupling makes to the gap is from HSE06 made self-consistent with it.", "In our tests on 16 gaps under 4 eV, HSE06 with the coupling was 0.2 eV narrower than measured on average, and it can be 1 eV narrower in an ionic crystal.", "Coordinates of k are in the reciprocal axes of the conventional cell."], "structure": {"cell": {"a": 6.718, "b": 11.64, "c": 7.227, "beta": 108.09}, "sites": [["Na", "2a", 0, 0, 0], ["Na", "4g", 0, 0.3306, 0], ["Sc", "4h", 0, 0.1663, 0.5], ["Al", "2d", 0, 0.5, 0.5], ["Se", "4i", 0.2521, 0, 0.7138], ["Se", "8j", 0.2314, 0.3399, 0.7143]], "relaxed_in": "r²SCAN", "starting_structure": "a calculated one from the Alexandria database"}, "values": {"band_gap_eV": 2.15, "gap_type": "indirect", "valence_top_at": "Γ", "conduction_bottom_at": "near k = (0.33, 1, −0.42)", "least_direct_gap_eV": 2.68, "least_direct_gap_at": "Γ", "band_gap_with_spin_orbit_eV": 2.0, "least_direct_gap_with_spin_orbit_eV": 2.53}, "ground_state": {"method": "r²SCAN", "program": "dft", "energy_above_hull_meV_per_atom": 36, "band_gap_eV": 1.63, "magnetic_order": "none"}, "run_times": {"this_property": ["HSE06 single point with band energies, 2 runs (12 atoms): 38 s (36 k-points, bands at 7 k-points) and 51 s (3×3×3 k-mesh, bands at 9 k-points) on 16 vCPUs (Intel Xeon).", "r²SCAN+SOC single point with band energies (12 atoms, 3×3×3 k-mesh, with a search for the band edges over many further k-points): 14 s on 16 vCPUs (Intel Xeon).", "HSE06+SOC single point with band energies (12 atoms, 3×3×3 k-mesh, bands at 1 k-point): 95 s on 32 vCPUs (Intel Xeon).", "Together these used 78 vCPU-minutes."]}}